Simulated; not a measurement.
{"material": "amorphous Sn₇₆Mg₂₄ oxide", "nominal_atomic_percent": {"Mg": 8.7, "O": 63.77, "Sn": 27.54}, "how_its_cells_were_made": "The learned potential PET-MAD-S 1.6 cooled 6 melts of about 101 atoms (starting temperature 3400 to 3900 K) at 75 to 230 K/ps, with its pressure corrected to DFT's, to 45% of their starting temperature, and then to 300 K in a few ps. VASP, in r²SCAN+rVV10 without spin, then relaxed each glass's atoms and volume at 0 K. Springs kept the hot anions from pairing. So fast a quench leaves more disorder than a real glass has, and the composition may really crystallise or unmix.", "cell": "Number 1 of 6. One cell's values scatter about the glass's.", "atoms_in_the_cell": {"Mg": 9, "O": 65, "Sn": 28}, "structure": {"method": "A learned potential's quench, last relaxed in r²SCAN+rVV10 by our DFT code.", "cubic_cell_side_angstrom": 10.778, "positions_angstrom": {"Mg": [[1.94, 5.76, 6.41], [3.48, 8.59, 1.45], [2.67, 0.8, 4.81], [10.31, 10.67, 4.32], [7.48, 9.86, 8.83], [4.82, 6.52, 4.24], [3.88, 3.49, 2.77], [4.58, 7.64, 9.33], [6.81, 4.83, 9.72]], "O": [[3.29, 2.34, 1.27], [3.03, 9.87, 5.74], [5.58, 10.55, 5.18], [5.53, 0.78, 8.88], [0.97, 8.26, 8.55], [8.45, 3.81, 1.48], [8.3, 0.82, 8.56], [0.79, 9.16, 4.06], [5.54, 4.86, 5.3], [6.26, 7.38, 5.4], [0.33, 2.84, 8.39], [3.14, 3.97, 6.76], [8.44, 5.48, 6.68], [0.35, 1.51, 0.71], [3.22, 0.01, 0.02], [3.74, 5.53, 2.52], [7.03, 6.59, 8.76], [3.83, 9.32, 8.53], [0.37, 6.99, 6.26], [5.31, 7.93, 0.61], [10.73, 6.44, 3.38], [2.94, 6.69, 5.05], [8.41, 10.72, 5.11], [1.07, 9.79, 0.91], [8.74, 7.61, 2.39], [0.19, 3.99, 2.69], [6.43, 6.57, 2.67], [5.7, 3.99, 1.94], [3.38, 10.55, 2.87], [0.13, 4.54, 5.88], [6.75, 9.66, 3.13], [4.24, 2.09, 4.16], [4.33, 8.23, 3.26], [4.87, 5.51, 10.17], [9.7, 10.01, 2.39], [10.44, 10.43, 9.46], [2.32, 4.15, 3.96], [8.55, 1.33, 0.99], [1.68, 0.54, 8.35], [6.57, 2.19, 6.35], [1.38, 1.89, 5.91], [7.98, 9.15, 10.77], [7.65, 6.07, 0.39], [4.58, 6.46, 7.67], [1.25, 1.3, 3.42], [2.05, 5.56, 8.48], [5.64, 0.86, 1.3], [5.73, 4.02, 7.94], [2.76, 7.87, 10.41], [6.41, 9.44, 7.27], [9.28, 2.42, 6.59], [1.94, 7.6, 2.31], [3.91, 1.47, 6.76], [10.59, 10.45, 6.49], [3.38, 2.91, 9.27], [8.24, 3.68, 8.92], [9.69, 2.03, 3.88], [6.19, 2.86, 10.35], [10.13, 5.81, 9.01], [8.49, 4.94, 4.11], [8.97, 8.14, 5.45], [10.38, 7.56, 0.25], [6.86, 1.85, 3.44], [8.86, 8.52, 8.3], [1.47, 5.28, 0.61]], "Sn": [[2.67, 8.49, 4.32], [9.79, 10.54, 0.49], [8.75, 7.16, 9.76], [0.01, 8.28, 2.33], [0.69, 3.1, 4.5], [6.9, 2.46, 1.46], [3.89, 4.79, 8.57], [2.03, 9.68, 9.51], [4.6, 10.33, 7.02], [6.91, 2.25, 8.41], [8.26, 5.65, 2.32], [2.24, 2.3, 7.69], [10.25, 1.0, 7.94], [5.18, 5.87, 1.27], [6.42, 6.01, 6.87], [8.06, 1.86, 5.07], [1.15, 6.6, 9.95], [1.67, 5.55, 2.57], [9.66, 6.2, 5.14], [4.81, 3.11, 5.84], [10.38, 8.58, 7.06], [7.01, 8.42, 1.66], [7.15, 9.17, 5.32], [9.95, 2.55, 1.87], [5.31, 0.36, 3.29], [9.73, 4.23, 7.68], [2.05, 0.77, 1.63], [4.45, 1.6, 10.48]]}}, "density": {"method": "The volume that VASP's r²SCAN+rVV10 gave after the learned potential's quench.", "known_error": "It was 4% from the measured density (root mean square) in 45 oxide glasses and dense films.", "g_per_cm3": 6.08}, "thermal_conductivity": {"method": "Calculated by the harmonic theory of Allen and Feldman, in r²SCAN+rVV10 without spin, by our plane-wave PAW DFT code. That relaxed the cell's atoms again at its volume, to 0.003 eV/Å, and found its force constants by perturbation theory, at 500 eV and Γ. They were interpolated to 4×4×4 wavevectors, with the long-ranged forces of the Born charges. A mode's diffusivity sums its couplings to the others by the heat flux, and we gave that sum's delta function a Gaussian's standard deviation of 1.1 meV, which is four spacings of the lower half of the modes. The modes have Bose–Einstein statistics, and the structure is frozen at every temperature. Anharmonicity, the long free paths of sound waves, any electrons' heat and a film's interfaces are left out.", "known_error": "It usually reads low, and it failed its check on films. For about 55 bulk oxide glasses at room temperature, it gave a median 0.8 of the measured value, and 0.65 to 1.1 for eight in ten. About a quarter of those were measured as diffusivities, which we multiplied by our own heat capacities. For 19 oxide and nitride films the median was 0.8 too, but that range was 0.5 to 1.6, and it predicted the changes between one laboratory's films no better than assuming none. In–Zn and In–Ga–Zn oxides read 0.45 to 0.75, and no oxide of Hf or Zr could be checked. Other temperatures are nearly unchecked, and the cold values can be much lower still, as Si₃N₄'s was at 100 K.", "at_300_k_w_per_m_k": 0.86, "along_x_y_and_z_at_300_k_w_per_m_k": [0.893, 0.852, 0.835], "by_temperature_w_per_m_k": {"100 K": 0.435, "150 K": 0.602, "200 K": 0.72, "250 K": 0.802, "300 K": 0.86, "400 K": 0.931, "500 K": 0.97, "600 K": 0.992}}, "dielectric_response": {"method": "Perturbation theory in r²SCAN+rVV10 by our DFT code, on a shifted 2×2×2 mesh, with the ions' part from the harmonic modes at Γ. One soft mode can dominate that part in a cell.", "known_error": "These weren't themselves checked against measurements. In 356 oxide cells both constants were a median 2% above those of a method in VASP, whose static constant erred by about 25% against measured oxides. That one was 1.6 to 1.8 times too high for five of nine films with much La or Zr, and only 0.4 to 0.6 of the four highest measured constants, those of Nb₂O₅, SrTa₂O₆, LaLuO₃ and a bismuth borate.", "electronic_dielectric_constant": 4.07, "static_dielectric_constant": 15.0, "mean_born_charges_e": {"Mg": 2.18, "O": -2.05, "Sn": 4.06}}, "notes_on_the_results": {"remarks": ["1 of the 6 melts showed Bragg peaks at first, and ended amorphous only when cooled again, faster."]}, "run_times": ["r²SCAN+rVV10 relaxation, perturbation theory with a field and Allen–Feldman sums in our DFT code (102 atoms): 709 s on 16 vCPUs (AMD EPYC)."]}